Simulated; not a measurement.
{"formula": "SrMgZn2F8", "space_group": "Cmmm", "property": "dielectric response", "method": {"name": "r²SCAN perturbation theory, at 0 K", "program": "dft", "known_error": "In our tests against measurements, in r²SCAN, electronic permittivities of main-group and closed-shell compounds were typically 4% too high (65 crystals)."}, "notes": ["The indices and the reflectance, at normal incidence, hold well below the gap and above the vibrations, and the polarisability is by Clausius and Mossotti's relation. A single permittivity is a mean over directions, and the single index and the reflectance follow from the mean electronic permittivity. The principal indices are listed lowest first, and the birefringence is their spread.", "Tensors have x along a and y in the plane of a and b, and a Born tensor is that of the atom at its site's listed position, with a row for each direction of the field. An element's sites are numbered in the structure's order.", "The listed frequencies are harmonic, at Γ and transverse, with each degenerate set given once, and a negative one is imaginary. Stability away from Γ wasn't calculated.", "The remaining notes are on the crystal's structure and ground state.", "The gap of a halide in r²SCAN is typically 25 to 35% too narrow, by our tests."], "structure": {"cell": {"a": 6.693, "b": 7.032, "c": 6.646}, "sites": [["Sr", "2a", 0, 0, 0], ["Mg", "2d", 0, 0, 0.5], ["Zn", "4l", 0, 0.5, 0.2671], ["F", "4i", 0, 0.3315, 0], ["F", "4j", 0, 0.2967, 0.5], ["F", "8o", 0.2068, 0, 0.2885]], "relaxed_in": "r²SCAN", "starting_structure": "a calculated one from the Alexandria database"}, "values": {"static_permittivity": null, "electronic_permittivity": 2.19, "ionic_permittivity": null, "refractive_index": 1.48, "principal_refractive_indices": [1.463, 1.473, 1.507], "birefringence": 0.044, "reflectance_below_the_gap": 0.038, "electronic_polarisability_Å3_per_formula_unit": 10.6, "static_permittivity_tensor": null, "electronic_permittivity_tensor": [[2.17, 0, 0], [0, 2.14, 0], [0, 0, 2.27]], "born_charges_e": [{"site": "Sr", "mean": 2.45, "tensor": [[2.29, 0, 0], [0, 2.53, 0], [0, 0, 2.52]]}, {"site": "Mg", "mean": 2.12, "tensor": [[2.1, 0, 0], [0, 2.17, 0], [0, 0, 2.08]]}, {"site": "Zn", "mean": 2.22, "tensor": [[2.26, 0, 0], [0, 1.91, 0], [0, 0, 2.49]]}, {"site": "F1", "mean": -1.17, "tensor": [[-0.77, 0, 0], [0, -1.45, 0], [0, 0, -1.29]]}, {"site": "F2", "mean": -1.11, "tensor": [[-0.74, 0, 0], [0, -1.36, 0], [0, 0, -1.25]]}, {"site": "F3", "mean": -1.11, "tensor": [[-1.47, 0, -0.03], [0, -0.73, 0], [-0.06, 0, -1.12]]}], "infrared_active_frequencies_cm-1": [-36, 96, 109, 165, 169, 220, 220, 255, 279, 307, 323, 330, 330, 378, 398, 464, 500], "permittivity_that_each_adds": null, "other_optical_frequencies_cm-1": [-8, 88, 124, 138, 161, 164, 182, 218, 251, 266, 303, 310, 398, 423, 463, 511], "highest_polar_longitudinal_frequency_cm-1": 571}, "ground_state": {"method": "r²SCAN", "program": "dft", "energy_above_hull_meV_per_atom": 78, "magnetic_order": "none"}, "notes_on_the_results": {"notes": ["The static permittivity is too unsure to count as a result. A vibration at Γ is imaginary, at 36i cm⁻¹, so in r²SCAN the crystal would distort, unless zero-point motion or heat holds it. The ions' response holds only at a minimum. Moving the atoms along the vibration at 36i cm⁻¹ would lower the space group to Amm2. From the electrons and the real vibrations alone, the static permittivity would be 4.73 along a, 9.31 along b and 8.08 along c, with a mean of 7.37. That leaves out a polar vibration that came out imaginary or at zero, so a real crystal's value may be far higher for a field along that vibration's dipole.", "The lowest optical vibration's kinetic energy is 51% Sr and 45% F, and the highest one's 100% F.", "By site, the lowest vibration's kinetic energy is 51% Sr and 37% F1.", "The structure's symmetry forbids piezoelectricity."]}, "run_times": {"this_property": ["r²SCAN DFPT Γ-point phonons, permittivity and Born charges with their ground state (12 atoms, 72 k-points, further k-points of its own for the field's response): 50 s on 16 vCPUs (Intel Xeon)."]}}